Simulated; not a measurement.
{"reaction": "Ge(OiPr)4 → Ge(OH)(OiPr)3 + propene", "what": "Loss of an alkene from OiPr in tetraisopropoxygermane, in the gas", "ligands": {"OiPr": "isopropoxo", "OH": "hydroxo"}, "about": "Each species is calculated as one uncharged molecule in vacuum, in its lowest form found, whatever its form in a real solid, liquid or vapour. Molecules are chosen to fill series, and some have never been made.", "series": ["Loss of an alkene from OiPr in M(OiPr)4, in the gas", "Loss of an alkene from X in GeX4, in the gas", "Loss of an alkene from OiPr in Ge(OiPr)Z3, in the gas"], "method": {"program": "The DFT code, in Gaussian basis sets, with all electrons and scalar relativity (X2C).", "structures": "Shapes, conformers and spins were searched with the learned potential OrbMol-v2. The lowest few of each spin were then relaxed in PBE0-D3(BJ), which also gave the harmonic vibrations. That used x2c-TZVPPall on C and H, and the energies' basis on other atoms.", "energies": "Single points on those structures, each with a search for lower electronic states, in x2c-TZVPPall (quadruple zeta from K on) with added diffuse functions, and with no counterpoise correction. Open shells are unrestricted, and so is a singlet where that lowers it. Each species has the spin that is lowest in ωB97M-V, which is the main method. ωB97M(2) is a double hybrid.", "thermal_terms": "An ideal gas at 1 bar, of rigid rotors with PBE0-D3(BJ)'s unscaled harmonic vibrations. The entropy of modes under about 100 cm⁻¹ is damped by Grimme's formula. Only one conformer counts, so entropies and free energies of floppy molecules are rough. All the methods share these terms, and the spin–orbit shift.", "charges_and_bond_orders": "Intrinsic charges and spin populations come from the DFT code's own form of intrinsic atomic orbitals, and bond orders are Wiberg–Mayer indices in similar orbitals.", "spin_orbit_coupling": "Only degenerate radicals' first-order lowering is counted, from their PBE0 orbitals, or for a free atom from the DFT code's built-in PBE atom."}, "check_against_measurements": "This kind of step is unchecked, as the check had no such case. On 16 measured enthalpies of reductive elimination (of H2, CH4, SiH4 or a halogen, mostly from groups 13 and 14), ωB97M-V is off by a mean of 11 kJ/mol (3.7%), and passes the marks that were set beforehand.", "check_of_the_search": "Of 139 random reactions that were searched again, with 2.5 times the effort and other random starts, 0 of 263 species and 2 of 32 saddles came out over 4 kJ/mol lower. The largest fall in a barrier was 41 kJ/mol (13%). The reaction enthalpies moved by a mean of 0.1 kJ/mol (0.04%). That leaves out 1 whose repeat hadn't ended.", "products_less_reactants": {"enthalpy_at_298_K_kJ_per_mol": {"ωB97M-V": 65.1, "PBE0-D3(BJ)": 71.2, "r²SCAN-D4": 67.1, "ωB97M(2)": 66.6}, "agreement": "The 4 values agree on its sign. They span 6 kJ/mol, or 9% of ωB97M-V's.", "its_parts_kJ_per_mol": {"ωB97M-V electronic energy": 75.8, "spin–orbit shift": 0.0, "PBE0-D3(BJ) zero-point energy": -12.9, "heating to 298 K": 2.2}, "PBE0-D3(BJ)_entropy_at_298_K_J_per_mol_K": 200, "ωB97M-V_Gibbs_energy_at_1_bar_kJ_per_mol": {"298 K": 5, "500 K": -38, "700 K": -81}, "D3(BJ)_dispersion's_part_of_PBE0's_value_kJ_per_mol": 16.1}, "barrier": {"path": "One step, in the reactant's spin, in which a hydrogen moves from the alkyl group's second carbon to the ligand's donor atom, whose bond to that group breaks. No other mechanism was searched, and one may be faster.", "search": "It's the lowest found in 48 tries with the learned potential OrbMol-v2, refined in PBE0-D3(BJ). Only the potential's own saddle, which lies close by, was followed downhill to both sides.", "check_against_measurements": "This kind of step is unchecked, as the check had no such case. A check on 9 measured activation energies (of β-hydride elimination from alkyls of B, Al and Ga, and of the decay of SiH4, Si2H6 and GeH4) missed its marks, as only 5 gave a saddle in PBE0. With ωB97M-V added for such saddles, 9 of the same cases give one, and ωB97M-V is off by a mean of 10 kJ/mol (6.3%), and most on Si2H6, whose saddle lies under its products. Its changes between like molecules are 83% off, and too few are clear for a verdict.", "from_the_separate_reactants_to_the_saddle_without_tunnelling": {"enthalpy_at_298_K_kJ_per_mol": {"ωB97M-V": 244.3, "PBE0-D3(BJ)": 237.5, "r²SCAN-D4": 222.5, "ωB97M(2)": 244.2}, "agreement": "The 4 values agree on its sign. They span 22 kJ/mol, or 9% of ωB97M-V's.", "its_parts_kJ_per_mol": {"ωB97M-V electronic energy": 264.2, "spin–orbit shift": 0.0, "PBE0-D3(BJ) zero-point energy": -20.4, "heating to 298 K": 0.5}, "PBE0-D3(BJ)_entropy_at_298_K_J_per_mol_K": 17, "ωB97M-V_Gibbs_energy_at_1_bar_kJ_per_mol": {"298 K": 239, "500 K": 236, "700 K": 232}, "D3(BJ)_dispersion's_part_of_PBE0's_value_kJ_per_mol": 0.8}, "saddle_in_PBE0-D3(BJ)": {"imaginary_wavenumber_cm⁻¹": 1604, "breaking": [{"bond": "C–H", "length_Å": 1.284, "order": 0.48}, {"bond": "O–C", "length_Å": 2.099, "order": 0.31}], "forming": [{"bond": "O–H", "length_Å": 1.39, "order": 0.27}], "moving_hydrogen's_intrinsic_charge_e": 0.33, "centre's_intrinsic_charge_e": 1.61, "atoms_Å": "Ge 0.000 0.000 0.000; C -3.539 1.401 0.325; C -3.210 0.389 -0.590; C -3.904 -0.911 -0.645; O -1.596 -0.157 0.635; H -2.494 0.879 0.858; H -3.287 2.424 0.069; H -4.397 1.252 0.970; H -2.537 0.635 -1.405; H -3.262 -1.701 -1.026; H -4.751 -0.792 -1.333; H -4.301 -1.191 0.330; C 0.145 -3.259 0.962; C 1.276 -2.413 0.410; C 2.327 -3.246 -0.289; O 0.780 -1.479 -0.545; H 0.519 -3.968 1.704; H -0.330 -3.820 0.154; H -0.615 -2.632 1.434; H 1.749 -1.865 1.234; H 1.882 -3.784 -1.129; H 2.762 -3.976 0.398; H 3.126 -2.610 -0.672; C 1.205 0.382 -3.331; C 1.003 1.360 -2.192; C 0.819 2.781 -2.677; O -0.158 1.004 -1.445; H 1.317 -0.632 -2.945; H 0.343 0.407 -4.002; H 2.097 0.638 -3.907; H 1.882 1.326 -1.534; H 1.684 3.108 -3.257; H -0.067 2.847 -3.314; H 0.688 3.462 -1.835; C 0.472 3.013 1.444; C 0.688 1.662 2.100; C 1.725 1.721 3.200; O 1.139 0.706 1.149; H 1.405 3.367 1.000; H -0.277 2.948 0.652; H 0.134 3.749 2.176; H -0.264 1.322 2.529; H 2.685 2.046 2.793; H 1.423 2.423 3.980; H 1.859 0.737 3.651"}}, "rates": {"method": "Transition-state theory for this one path, with no tunnelling or recrossing. It's capped where the step or its reverse would outrun the collisions of hard spheres 5 Å across. It's the forward rate alone, in the high-pressure limit, so a small molecule at a reactor's pressure can be far slower, and a surface far faster. The rates aren't checked against measurements, and an error of 10 kJ/mol changes one 8-fold at 300 °C. The methods share their entropies, whose error can be tenfold too, and isn't in the spread.", "200 °C": {"log10_of_the_rate_per_s": {"ωB97M-V": -13.1, "PBE0-D3(BJ)": -12.3, "r²SCAN-D4": -10.7, "ωB97M(2)": -13.1}, "spread_across_methods_in_powers_of_ten": 2.4, "in_ωB97M-V": {"set_by": "the saddle", "ΔH_kJ_per_mol": 245, "log10_of_the_prefactor_of_exp(−ΔH/RT)_per_s": 13.9}}, "300 °C": {"log10_of_the_rate_per_s": {"ωB97M-V": -8.3, "PBE0-D3(BJ)": -7.7, "r²SCAN-D4": -6.3, "ωB97M(2)": -8.3}, "spread_across_methods_in_powers_of_ten": 2.0, "in_ωB97M-V": {"set_by": "the saddle", "ΔH_kJ_per_mol": 245, "log10_of_the_prefactor_of_exp(−ΔH/RT)_per_s": 14.0}}, "400 °C": {"log10_of_the_rate_per_s": {"ωB97M-V": -4.9, "PBE0-D3(BJ)": -4.4, "r²SCAN-D4": -3.2, "ωB97M(2)": -4.9}, "spread_across_methods_in_powers_of_ten": 1.7, "in_ωB97M-V": {"set_by": "the saddle", "ΔH_kJ_per_mol": 245, "log10_of_the_prefactor_of_exp(−ΔH/RT)_per_s": 14.1}}}, "species": [{"species": "Ge(OiPr)4", "name": "tetraisopropoxygermane", "formula": "C12H28GeO4", "spin": "singlet", "starts_relaxed": {"by the learned potential": 48, "by DFT, until clearly higher": 2}, "in_PBE0-D3(BJ)": {"bonds_to_the_centre": [{"ligand": "OiPr", "count": 4, "distances_Å": {"Ge–O": 1.751}, "bond_order": 0.78, "relaxed_force_constant_N_per_m": 404, "ligand's_intrinsic_charge_e": -0.41}], "angles_degrees": {"O–Ge–O": [106, 117]}, "centre's_charge_e": {"intrinsic": 1.63, "Bader": 2.49}, "dipole_moment_D": 0.02, "highest_filled_level_eV": -7.81, "orbital_gap_eV": 7.57, "zero_point_energy_kJ_per_mol": 1035.5, "entropy_at_298_K_J_per_mol_K": 668, "strongest_harmonic_infrared_bands_[cm⁻¹,km/mol]": [[707, 146], [1008, 579], [1151, 482], [3048, 123], [3129, 251]], "atoms_Å": "Ge 0.000 0.000 0.000; C -3.332 -0.673 2.160; C -2.529 -0.711 0.879; C -2.607 -2.059 0.191; O -1.180 -0.397 1.231; H -2.963 -1.427 2.858; H -3.250 0.305 2.635; H -4.386 -0.874 1.957; H -2.903 0.060 0.196; H -2.017 -2.069 -0.727; H -3.641 -2.296 -0.068; H -2.226 -2.842 0.850; C 1.279 -2.962 0.873; C 1.793 -2.096 -0.259; C 2.417 -2.911 -1.369; O 0.728 -1.347 -0.849; H 2.096 -3.536 1.316; H 0.525 -3.659 0.502; H 0.825 -2.356 1.659; H 2.538 -1.396 0.137; H 1.683 -3.604 -1.785; H 3.263 -3.488 -0.991; H 2.771 -2.261 -2.170; C -1.429 1.664 -3.379; C -0.323 1.085 -2.528; C 0.912 1.964 -2.512; O -0.855 0.931 -1.211; H -2.305 1.014 -3.363; H -1.721 2.646 -3.000; H -1.099 1.776 -4.413; H -0.050 0.096 -2.914; H 1.308 2.083 -3.522; H 0.666 2.952 -2.115; H 1.697 1.532 -1.889; C 0.408 2.990 1.404; C 1.047 1.712 1.911; C 2.370 1.965 2.597; O 1.308 0.812 0.832; H 1.069 3.484 0.690; H -0.542 2.787 0.906; H 0.217 3.675 2.233; H 0.362 1.227 2.615; H 3.069 2.437 1.904; H 2.236 2.623 3.457; H 2.807 1.027 2.942"}}, {"species": "Ge(OH)(OiPr)3", "name": "hydroxytriisopropoxygermane", "formula": "C9H22GeO4", "spin": "singlet", "starts_relaxed": {"by the learned potential": 72, "by DFT, until clearly higher": 2}, "in_PBE0-D3(BJ)": {"bonds_to_the_centre": [{"ligand": "OH", "count": 1, "distances_Å": {"Ge–O": 1.756}, "bond_order": 0.79, "relaxed_force_constant_N_per_m": 407, "ligand's_intrinsic_charge_e": -0.42}, {"ligand": "OiPr", "count": 3, "distances_Å": {"Ge–O": 1.751}, "bond_order": 0.79, "relaxed_force_constant_N_per_m": 406, "ligand's_intrinsic_charge_e": -0.41}], "angles_degrees": {"O–Ge–O": [105, 106, 107, 116, 117]}, "centre's_charge_e": {"intrinsic": 1.65, "Bader": 2.49}, "dipole_moment_D": 0.68, "highest_filled_level_eV": -7.9, "orbital_gap_eV": 7.54, "zero_point_energy_kJ_per_mol": 813.2, "entropy_at_298_K_J_per_mol_K": 603, "strongest_harmonic_infrared_bands_[cm⁻¹,km/mol]": [[704, 122], [933, 160], [1008, 376], [1150, 318], [3129, 153]], "atoms_Å": "Ge 0.000 0.000 0.000; O -1.733 0.161 -0.234; H -1.986 -0.122 -1.115; C 2.697 -1.890 -0.432; C 1.869 -1.316 -1.565; C 1.901 -2.191 -2.797; O 0.497 -1.193 -1.181; H 2.656 -1.250 0.452; H 2.324 -2.878 -0.155; H 3.742 -1.984 -0.734; H 2.253 -0.321 -1.818; H 1.294 -1.756 -3.592; H 1.506 -3.183 -2.565; H 2.923 -2.301 -3.162; C 2.199 3.368 0.191; C 1.119 2.437 0.693; C -0.184 3.160 0.969; O 0.943 1.436 -0.312; H 1.878 3.851 -0.735; H 2.412 4.142 0.930; H 3.117 2.816 -0.009; H 1.460 1.953 1.616; H -0.949 2.472 1.336; H -0.556 3.629 0.057; H -0.038 3.934 1.726; C -0.366 -1.070 3.859; C -0.619 -1.276 2.382; C -0.380 -2.709 1.952; O 0.257 -0.387 1.687; H 0.667 -1.325 4.103; H -0.539 -0.029 4.135; H -1.029 -1.702 4.453; H -1.655 -1.002 2.153; H -0.556 -2.834 0.882; H -1.050 -3.385 2.488; H 0.651 -3.000 2.164"}}, {"species": "propene", "name": "propene", "formula": "C3H6", "smiles": "C=CC", "spin": "singlet"}], "run_times": ["search over shapes, conformers and spins, with the learned potential OrbMol-v2, 3 runs (9 to 45 atoms): 18 to 835 s each on 4 vCPUs (AMD EPYC).", "PBE0-D3(BJ) relaxations and vibrations, in the DFT code, 2 runs (36 to 45 atoms): 469 to 702 s each on 16 vCPUs (AMD EPYC).", "single points in four functionals, with PBE0's charges and bond orders, in the DFT code, 3 runs (36 to 45 atoms): 192 to 368 s each on 16 vCPUs (AMD EPYC).", "PBE0-D3(BJ) relaxations and vibrations, in the DFT code (9 atoms): 12 s on 4 vCPUs (AMD EPYC).", "single points in four functionals, with PBE0's charges and bond orders, in the DFT code (9 atoms): 27 s on 4 vCPUs (AMD EPYC).", "search for the saddle point, with the learned potential OrbMol-v2 (45 atoms): 2,597 s on 4 vCPUs (AMD EPYC).", "PBE0-D3(BJ) saddle search and vibrations, in the DFT code (45 atoms): 603 s on 16 vCPUs (AMD EPYC)."]}